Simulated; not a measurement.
{"formula": "BaMgBiF", "space_group": "P4/nmm", "property": "infrared spectrum", "method": {"name": "r²SCAN+rVV10, from the harmonic vibrations at Γ and the Born charges, with the response to a field in r²SCAN", "program": "dft", "known_error": "In our tests of r²SCAN on 200 measured infrared and Raman lines of 41 crystals, half of the frequencies were within 1.6% and nine in ten within 7%, soft ones worst, but no intensity was compared with a measurement."}, "notes": ["By symmetry, the optical modes are 2A1g + 2B1g + 4Eg, seen in Raman spectra alone; and 3A2u + 3Eu, seen in infrared spectra alone.", "Only a few kinds of bond are examined in naming a mode's motion, so it may also stretch others.", "The lines are at their harmonic, transverse frequencies. Stability away from Γ wasn't calculated. Intensities are areas, averaged over directions and for a mole of the formula as it's written. A relative one has the largest as 100, and is null where symmetry forbids the line. Brackets give the direction of the field that is absorbed. Only the main shares of the kinetic energy are given.", "The values leave out spin–orbit coupling.", "The remaining notes are on the crystal's structure and ground state.", "Without spin–orbit coupling, the gap in r²SCAN+rVV10 of a compound of Pb, Bi or Po can be far wider than the real one, as it is in PbTe and Bi₂Te₃.", "With spin–orbit coupling a gap in r²SCAN+rVV10 is usually too narrow, so it needn't be nearer the real one than the gap without."], "caution": "Some of these results are doubtful; see the notes after them.", "values": {"infrared_active_lines": 6, "strongest_line_cm-1": 218, "its_intensity_km_per_mol": 439, "total_intensity_km_per_mol": 1206, "highest_polar_longitudinal_frequency_cm-1": 300, "lines": [{"frequency_cm-1": 62, "symmetry": "Eu (⊥ c)", "relative_intensity": 7, "raman_active": false, "kinetic_energy": "Ba 54%, Bi 35%"}, {"frequency_cm-1": 63, "symmetry": "A2u (∥ c)", "relative_intensity": 10, "raman_active": false, "kinetic_energy": "Ba 59%, Bi 39%"}, {"frequency_cm-1": 65, "symmetry": "Eg", "relative_intensity": null, "raman_active": true, "kinetic_energy": "Bi 83%"}, {"frequency_cm-1": 88, "symmetry": "A1g", "relative_intensity": null, "raman_active": true, "kinetic_energy": "Bi 89%"}, {"frequency_cm-1": 93, "symmetry": "Eg", "relative_intensity": null, "raman_active": true, "kinetic_energy": "Ba 83%"}, {"frequency_cm-1": 112, "symmetry": "A1g", "relative_intensity": null, "raman_active": true, "kinetic_energy": "Ba 89%"}, {"frequency_cm-1": 184, "symmetry": "Eu (⊥ c)", "relative_intensity": 74, "raman_active": false, "kinetic_energy": "Mg 89%"}, {"frequency_cm-1": 194, "symmetry": "B1g", "relative_intensity": null, "raman_active": true, "kinetic_energy": "F 84%, Mg 16%", "motion": "stretches Ba–F"}, {"frequency_cm-1": 197, "symmetry": "Eu (⊥ c)", "relative_intensity": 81, "raman_active": false, "kinetic_energy": "F 89%", "motion": "stretches Ba–F"}, {"frequency_cm-1": 201, "symmetry": "B1g", "relative_intensity": null, "raman_active": true, "kinetic_energy": "Mg 84%, F 16%"}, {"frequency_cm-1": 218, "symmetry": "A2u (∥ c)", "relative_intensity": 100, "raman_active": false, "kinetic_energy": "F 84%", "motion": "stretches Ba–F"}, {"frequency_cm-1": 218, "symmetry": "Eg", "relative_intensity": null, "raman_active": true, "kinetic_energy": "F 97%", "motion": "stretches Ba–F"}, {"frequency_cm-1": 245, "symmetry": "Eg", "relative_intensity": null, "raman_active": true, "kinetic_energy": "Mg 98%"}, {"frequency_cm-1": 274, "symmetry": "A2u (∥ c)", "relative_intensity": 3, "raman_active": false, "kinetic_energy": "Mg 80%"}]}, "structure": {"origin_choice": 2, "cell": {"a": 4.656, "c": 9.748}, "sites": [["Ba", "2c", 0.25, 0.25, 0.3655], ["Mg", "2a", 0.75, 0.25, 0], ["Bi", "2c", 0.25, 0.25, 0.8156], ["F", "2b", 0.75, 0.25, 0.5]], "relaxed_in": "r²SCAN+rVV10", "starting_structure": "a calculated one, made by putting other elements into a structure from the Materials Project or the Crystallography Open Database and relaxing it with the learned potential PET-OMat"}, "ground_state": {"method": "r²SCAN+rVV10", "program": "dft", "energy_above_hull_meV_per_atom": 0, "magnetic_order": "none"}, "notes_on_the_results": {"notes": ["The second strongest line, at 197 cm⁻¹, is 81% as strong as the strongest, so a small error could make them change places.", "The Born charges, as means over directions and each element's atoms, are 3.13 for Ba, 1.31 for Mg, −2.42 for Bi and −2.02 for F. A line's dipole needn't follow from the mean Born charges, since their principal values run from 0.55 to 1.69 for Mg, from −2.86 to −1.55 for Bi and from −2.71 to −1.68 for F."]}, "run_times": {"this_property": ["r²SCAN+rVV10 finite-difference Γ-point phonons with their ground state (8 atoms, 100 k-points): 25 s on 16 vCPUs (AMD EPYC).", "r²SCAN DFPT permittivity and Born charges with their ground state (8 atoms, 100 k-points, 500-point k-mesh for the density and further k-points of its own for the field's response): 41 s on 16 vCPUs (AMD EPYC).", "Together these used 18 vCPU-minutes."]}}